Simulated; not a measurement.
{"formula": "BeGeN2", "space_group": "Pna2_1", "property": "lattice thermal conductivity", "of": {"temperature_K": 300}, "method": {"name": "the phonons' Boltzmann equation with three-phonon, four-phonon and isotope scattering, and wave-like tunnelling between branches, on forces from r²SCAN", "program": "The DFT code, phono3py 4.13 and FourPhonon 1.3, with our own scripts for the force constants", "known_error": "In our test of r²SCAN near 300 K on 44 crystals that are bonded in three dimensions, it lay typically 13% above single crystals' measured values and 50% above polycrystals', and one in ten was off by a factor of 2."}, "notes": ["The crystal is taken as perfectly ordered, and any mixing of its elements on one kind of site, as in a solid solution, would usually lower the conductivity, and greatly if their masses differ widely.", "The conductivity is a mean over directions, for the perfect lattice as it is at 0 K, whether or not that survives to this temperature.", "The force constants were fitted to the forces in 86 randomly displaced supercells, with Born charges found by perturbation theory with r²SCAN.", "The strongest bonds set the cubic forces' share, which says little of a loosely held atom.", "The carriers' medians are weighted by the heat that each mode carries, and that of the free path needn't be the product of the other two. These medians follow whichever modes still carry the heat, so more scattering can raise them.", "Branches are counted from the lowest at each wavevector.", "The phonons' mesh has 441 wavevectors, and a listed mode's share of the heat is that of all its equivalent wavevectors together. The modes nearest Γ also stand for the longer waves that the mesh misses, so their shares, and those of the lowest frequencies, depend on the mesh.", "The grains' walls are taken to scatter every phonon. The values by axis within one grain have the bulk crystal's tunnelling.", "An element's sites are numbered in the order in which the structure lists them.", "Wavevectors q are in the reciprocal axes of the conventional cell.", "The remaining notes are on the crystal's structure and ground state.", "The gap in r²SCAN is typically 20 to 30% too narrow, by our tests."], "values": {"conductivity_W_per_m_K": 67, "conductivity_by_axis_W_per_m_K": {"a": 65, "b": 69, "c": 68}, "isotopically_pure_conductivity_W_per_m_K": 79, "conductivity_in_100_nm_grains_W_per_m_K": 21, "conductivity_by_axis_within_one_100_nm_grain_W_per_m_K": {"a": 20, "b": 20, "c": 21}, "frequency_below_which_heat_is_carried_in_100_nm_grains_cm-1": {"50%": 149, "90%": 302}, "percent_of_heat_by_the_lowest_three_branches_in_100_nm_grains": 69, "lattice_thermal_diffusivity_mm2_per_s": 26, "isochoric_heat_capacity_MJ_per_m3_K": 2.63, "heat_carriers": {"median_free_path_nm": 290, "median_speed_km_per_s": 4.9, "median_lifetime_ps": 55, "percent_of_heat_capacity_that_carries_half_the_heat": 0.88}, "frequency_below_which_heat_is_carried_cm-1": {"50%": 106, "90%": 189}, "percent_of_heat_by_frequency_cm-1": {"0 to 50": 10, "50 to 100": 32, "100 to 150": 35, "150 to 200": 13, "200 to 250": 4, "250 to 300": 2, "over 300": 3}, "percent_of_heat_by_branch": {"1": 34, "2": 29, "3": 25, "4": 2, "5": 3, "6": 0, "7 to 48": 7}, "modes_that_carry_the_most_heat": [{"branch": 3, "at": "q = (0, 1/7, 1/9)", "equivalent_wavevectors": 4, "frequency_cm-1": 97, "speed_km_per_s": 8.3, "lifetime_ps": 95, "percent_of_heat": 3.7}, {"branch": 3, "at": "q = (1/7, 1/7, 1/9)", "equivalent_wavevectors": 8, "frequency_cm-1": 126, "speed_km_per_s": 7.9, "lifetime_ps": 55, "percent_of_heat": 3.6}, {"branch": 3, "at": "q = (1/7, 0, 1/9)", "equivalent_wavevectors": 4, "frequency_cm-1": 105, "speed_km_per_s": 8.3, "lifetime_ps": 61, "percent_of_heat": 2.6}, {"branch": 3, "at": "q = (1/7, 1/7, 0)", "equivalent_wavevectors": 4, "frequency_cm-1": 111, "speed_km_per_s": 8.3, "lifetime_ps": 61, "percent_of_heat": 2.6}, {"branch": 2, "at": "q = (0, 0, 1/9)", "equivalent_wavevectors": 2, "frequency_cm-1": 40, "speed_km_per_s": 5.1, "lifetime_ps": 310, "percent_of_heat": 2.5}, {"branch": 1, "at": "q = (1/7, 1/7, 1/9)", "equivalent_wavevectors": 8, "frequency_cm-1": 79, "speed_km_per_s": 5.2, "lifetime_ps": 78, "percent_of_heat": 2.3}, {"branch": 3, "at": "q = (1/7, 0, 0)", "equivalent_wavevectors": 2, "frequency_cm-1": 86, "speed_km_per_s": 9.0, "lifetime_ps": 70, "percent_of_heat": 2.3}, {"branch": 3, "at": "q = (0, 1/7, 0)", "equivalent_wavevectors": 2, "frequency_cm-1": 74, "speed_km_per_s": 8.8, "lifetime_ps": 86, "percent_of_heat": 2.2}], "heat_capacity_weighted_anharmonic_linewidth_percent_of_frequency": 0.24, "cubic_forces_at_classical_thermal_displacements_percent_of_harmonic": 12, "four_phonon_percent_of_heat_carrying_phonons_scattering": 1, "tunnelling_percent_of_conductivity": 0}, "structure": {"cell": {"a": 5.144, "b": 5.906, "c": 4.838}, "sites": [["Be", "4a", 0.0803, 0.1251, 0], ["Ge", "4a", 0.09, 0.6246, -0.0002], ["N", "4a", 0.0739, 0.1171, 0.366], ["N", "4a", 0.0892, 0.6326, 0.3856]], "relaxed_in": "r²SCAN", "starting_structure": "a calculated one from the Materials Project"}, "ground_state": {"method": "r²SCAN", "program": "dft", "energy_above_hull_meV_per_atom": 0, "magnetic_order": "none"}, "notes_on_the_results": {"notes": ["The conductivity would be 1% higher without four-phonon scattering, and unchanged in the relaxation-time approximation.", "Our own correction for the longest sound waves, which phono3py's mesh samples poorly, gives 16% of the conductivity.", "By the fitted force constants, the lowest optical mode at Γ is 182 cm⁻¹, moving the atoms mostly along a, with 87% of its kinetic energy on Ge and 13% on N (10% on N1); and the lowest mode of the waves that double the cell, at q = (0, 1/2, 0), is 139 cm⁻¹, moving the atoms mostly along c, with 76% of its kinetic energy on Ge and 18% on N (10% on N2).", "A separate calculation of its harmonic spectrum, by frozen waves, found no imaginary mode at its own wavevectors."]}, "run_times": {"this_property": ["Drawing of randomly displaced supercells: 2 s on 4 vCPUs (Intel Xeon).", "r²SCAN single point, 58 runs: from 7 s (64 atoms, 9 k-points) to 16 s (80 atoms, 12 k-points) on 16 vCPUs (AMD EPYC), summing to 9.6 min.", "r²SCAN single point, 32 runs: from 11 s (48 atoms, 2×2×2 k-mesh) to 43 s (80 atoms, 4 k-points) on 4 vCPUs, summing to 8.7 min.", "r²SCAN DFPT permittivity and Born charges with their ground state (16 atoms, 72 k-points, further k-points of its own for the field's response): 12 s on 16 vCPUs (AMD EPYC).", "phono3py and FourPhonon, phonon Boltzmann transport with three-phonon scattering and randomly sampled four-phonon processes, after a fit of force constants to given forces (16 atoms, 441 three-phonon q-points): 4.2 min on 16 vCPUs (AMD EPYC).", "Together these used 4.3 vCPU-hours."]}}